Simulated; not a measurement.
{"film": "amorphous In–Ga–Zn oxide (In:Ga:Zn = 4:2:3)", "defect": "an oxygen vacancy", "method": "Plane-wave PAW DFT in VASP 6.6.1, with the potentials In_d, Ga_d_GW, Zn, O and H, at 450 eV, in a periodic amorphous cell of about 72 metal atoms, made self-consistent at the one k-point (¼, ¼, ¼). Each run begins with a rough one in PBEsol, which in a charged cell gives a BRMIX warning, as it starts from neutral atoms. Every run is a single point at a structure that r²SCAN relaxed in our DFT code, in a cell that a learned potential had quenched. A defect's structure is a minimum from a search about one site. It needn't be the lowest there, nor its charge the stable one. The cell has one defect for about 100 O, and a uniform background cancels any charge. Its O are matched to the perfect film's by the least movement, which also names any vacant site, and a distance from the defect is from the nearest of that site and its H. r²SCAN and LAK are meta-GGAs, and HSE06 is a screened hybrid. A shift is a core electron's binding energy, as XPS sees it, less its element's mean in the perfect cell. An initial-state shift has no hole, and is that of the depth of r²SCAN's 1s level, for the metals too. A shift with the hole comes from the cost in total energy of taking an electron from one atom's O 1s, In 3d, Ga 2p or Zn 2p shell and out of the cell, while the valence electrons relax, without spin, and the atoms and the other core electrons are held. That cost less the 1s level's depth is set against its mean over eight O, or two atoms of that metal, drawn at random from the perfect cell, and the difference is added to the initial-state shift. A defect's cell is aligned with the perfect one on the levels of the half of the atoms that lie furthest from the defect. The atoms described are any hydroxyl's O, the nearest metal to any H on metal and, where electrons are trapped, the nearby metal or pair of metals whose spheres gain most s electrons in r²SCAN. Beside an H, those must also match the metals that hold the electrons in our DFT code. If that leaves no O or no metal, the most changed one is added, which is that within 4 Å whose 1s level the defect moves most, up or down. In, Ga and Zn count as bonded to O within 2.65, 2.35 and 2.5 Å, and to H within 2.45, 2.2 and 2.25, and H to O within 1.3.", "film's_making": "The film is modelled by 6 cubic, periodic and stoichiometric cells of 168 atoms, with no surface and no hydrogen of their own. A learned potential cooled each from a melt, at 10 K/ps from 1,900 to 700 K, at no pressure. 2 more of this film's cells were dropped for beginning to crystallise. r²SCAN relaxed the cells to zero pressure, though a cube keeps a shear stress of about 1 GPa, and aged them: it put a vacancy (neutral, and +2) or a proton at each O, or a hydride beside each metal atom, relaxed, undid that and relaxed again, and kept any form that was over 0.04 eV lower with no O–O or metal–metal bond. A wider search can still find lower ones. A sputtered or ALD film isn't made so, and its structure may differ.", "known_errors": "An initial-state shift can have the wrong sign beside a defect: in our first 450 or so defects, r²SCAN's hole added 0.4 to 1.0 eV at a hydroxyl, and took 0.3 to 1.0 eV from a metal with trapped electrons, 0.2 ± 0.1 from a hydride's metal and 0.1 ± 0.2 from an O beside a vacancy. Beside a charged defect that was alone, with no free carriers, the shifts would be roughly 0.2 eV higher for each positive charge and lower for each negative one, which can be 100% of them, and that isn't added. The few drawn atoms leave the zero of the shifts with a hole unsure by about 0.04 eV, or 8% of a shift of 0.5 eV. In five defects' cells, a cutoff of 600 eV or four k-points moved r²SCAN's shifts by at most 0.01 eV, or 2% of their mean size. Between gases, such shifts were within about 5% of those of PySCF with all electrons, though each metal had only two or three gases. No larger cell was tried, and no second code has repeated a film.", "lab_check": "Against hydroxyls' measured O 1s shifts in eight crystalline hydroxides and oxyhydroxides, r²SCAN's were 14% (0.16 eV) off on average, mostly too small, which passes our bar of 25%. LAK's and HSE06's were 12% off. In amorphous InGaZnO₄, ZnGa₂O₄ and ZnAl₂O₄, seven separations of O 1s from a metal's line, less the same in that metal's own oxide, were 92% (0.23 eV) off in r²SCAN, which misses that bar, though the sources themselves scatter by 0.1 to 0.3 eV. The shifts of metal–metal bonds in GaSe and InSe had the right sign and were 33% too small, but are too few for a test. No shift at a vacancy or a hydride was checked.", "series": "XPS shifts: oxygen vacancies in amorphous In–Ga–Zn oxide (In:Ga:Zn = 4:2:3)", "cell": {"name": "cell 3, site 147", "atoms_with_no_defect": "In32 Ga16 Zn24 O96", "side_Å": 13.0, "film's_density_g/cm³": 6.04}, "charge": "0", "metals_about_the_vacant_site_in_the_perfect_film": "InGaZn", "atoms_within_4_Å_of_the_defect_or_described_below,_by_their_numbers_in_this_cell,_xyz_in_Å": "the vacant site: 0.00 0.00 0.00; Ga 41: -1.36 -0.84 -0.22; Zn 68: -0.61 1.36 0.78; In 23: 1.94 -0.05 -1.27; O 119: 2.38 0.87 0.56; O 122: -2.02 -0.61 -2.00; O 134: -0.05 1.23 2.64; In 4: 1.56 -0.04 2.53; O 142: -1.17 -2.72 -0.53; O 130: 0.26 3.00 0.29; Zn 64: -1.10 0.92 -2.77; O 83: 0.86 0.55 -2.96; O 152: -3.08 -0.53 0.51; O 154: 2.14 -2.11 -1.21; O 133: -2.28 2.28 1.63; O 126: 0.42 -1.57 3.33; O 163: 2.93 -1.46 1.95; O 132: -1.45 2.73 -2.47; In 9: 2.28 3.18 0.62; Zn 48: -3.68 1.26 0.89", "about_this_form": ["In r²SCAN this form's highest filled level lies 0.3 to 0.7 eV under the conduction edge. "], "atoms": [{"line": "O 1s of atom 119", "is": "the most changed O within 4 Å", "neighbours_(and_how_many_O_each_metal_has)": "Zn at 2.00 Å (5 O), In at 2.10 Å (4 O), In at 2.30 Å (5 O), In at 2.31 Å (5 O)", "from_the_defect_Å": 2.6, "in_the_perfect_film": "Zn at 1.95 Å (5 O), In at 2.14 Å (5 O), In at 2.26 Å (5 O), In at 2.28 Å (5 O)", "moved_from_there_Å": 0.14, "initial-state_shift_in_r²SCAN_eV": 0.46, "of_which_the_change_from_the_perfect_film_eV": 0.31, "shift_with_the_hole_eV": {"r²SCAN": -0.01, "LAK": -0.04, "HSE06": 0.0}}, {"line": "Ga 2p of atom 41", "is": "a metal with a share of the trapped electrons", "neighbours": "O at 1.89, 1.92 and 1.92 Å; nearest metal Zn at 2.53 Å", "from_the_defect_Å": 1.62, "in_the_perfect_film": "O at 1.82, 1.83, 1.84 and 1.88 Å; nearest metal In at 3.04 Å", "moved_from_there_Å": 0.25, "s_electrons_gained_in_r²SCAN": 0.1, "initial-state_shift_in_r²SCAN_eV": 0.04, "of_which_the_change_from_the_perfect_film_eV": 0.16, "shift_with_the_hole_eV": {"r²SCAN": -0.53, "LAK": -0.54, "HSE06": -0.56}}, {"line": "Zn 2p of atom 68", "is": "a metal with a share of the trapped electrons", "neighbours": "O at 1.93, 1.95 and 2.08 Å; nearest metal Ga at 2.53 Å", "from_the_defect_Å": 1.68, "in_the_perfect_film": "O at 1.91, 1.95, 1.97 and 2.00 Å; nearest metal Zn at 3.05 Å", "moved_from_there_Å": 0.31, "s_electrons_gained_in_r²SCAN": 0.05, "initial-state_shift_in_r²SCAN_eV": 0.49, "of_which_the_change_from_the_perfect_film_eV": 0.73, "shift_with_the_hole_eV": {"r²SCAN": -0.17, "LAK": -0.2, "HSE06": -0.2}}], "other_atoms_within_4_Å": {"columns": "the atom (and its neighbours), its distance from the defect in Å, its initial-state shift in r²SCAN, and the change in that from the perfect film, in eV", "rows": ["In 23 (4 O, was 5 O) 2.32 0.69 0.46", "O 122 (InGaZn2) 2.91 -0.02 -0.18", "O 134 (In2Zn2) 2.91 -0.53 0.03", "In 4 (5 O) 2.97 -0.27 0.07", "O 142 (InGa2) 3.01 -0.01 -0.21", "O 130 (In2Zn) 3.03 -0.11 0.09", "Zn 64 (4 O) 3.12 0.06 0.02", "O 83 (In2Zn2) 3.13 0.56 0.20", "O 152 (GaZn3, was GaZn2) 3.17 -0.27 -0.14", "O 154 (In2Zn) 3.24 0.11 0.20", "O 133 (InZn3) 3.61 -0.12 -0.11", "O 126 (In3) 3.71 -0.42 0.06", "O 163 (In3Zn) 3.81 -0.24 0.09", "O 132 (InZn2) 3.96 -0.28 0.04", "In 9 (5 O) 3.96 -0.32 0.14", "Zn 48 (4 O) 3.99 -0.16 -0.09"]}, "initial-state_shifts_in_r²SCAN_of_the_cell's_95_O": {"mean_change_from_the_perfect_film_of_the_12_within_4_Å_eV": 0.03, "greatest_eV": {"here": 1.08, "at_the_same_sites_in_the_perfect_film": 1.06}, "number_over_+0.8_eV": {"here": 2, "at_the_same_sites_in_the_perfect_film": 2}}, "mean_seconds_for_one_hole_on_16_vCPUs,_with_the_last_two_starting_from_r²SCAN's_orbitals": {"the start in PBEsol": 252, "r²SCAN": 422, "LAK": 536, "HSE06": 2801}, "run_times": ["r²SCAN ground state, with core levels and field gradients, in VASP, 2 runs (167 to 168 atoms): 641 to 706 s each on 16 vCPUs (AMD EPYC).", "single points with a core hole in r²SCAN, then LAK, then HSE06, in VASP, 3 runs (167 atoms): 3,503 to 4,357 s each on 16 vCPUs (AMD EPYC).", "LAK ground state, with core levels and field gradients, in VASP (167 atoms): 799 s on 16 vCPUs (Intel Xeon).", "HSE06 ground state, with core levels and field gradients, in VASP (167 atoms): 3,654 s on 16 vCPUs (AMD EPYC)."]}